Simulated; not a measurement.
{"formula": "Bi2O3", "space_group": "P31c", "property": "Seebeck coefficient against doping and temperature", "of": {"carriers": "holes"}, "method": {"name": "Boltzmann equation at a constant relaxation time, on r²SCAN's bands with spin–orbit coupling", "program": "The DFT code and BoltzTraP2 26.3.1"}, "notes": ["BoltzTraP2 interpolated the bands from 72 k-points that symmetry leaves distinct, and misses further points near the edges by about 2 meV.", "Each mass is that of one parabolic band with as many holes and the same conductivity or Seebeck coefficient.", "The values without an axis are for grains of all orientations side by side.", "While one sign of carrier conducts, the coefficient depends on how the relaxation time changes with energy, and not on its length. The second set of values has scattering in proportion to the density of states, which in doped crystals missed measurements by more, nearly always falling short, and sometimes had the wrong sign.", "The highest power factor is sought among the dopings of 10¹⁷ to 10²¹ per cm³ that give the coefficient the carriers' own sign, and leave the Fermi level within 0.5 eV of the gap.", "Doping only moves the Fermi level in the static crystal's bands, which is crude at 10²¹ per cm³. Phonon drag and polarons are left out, and whether the crystal can be so doped or so heated isn't calculated.", "The remaining notes are on the crystal's structure and ground state.", "With spin–orbit coupling a gap in r²SCAN is usually too narrow, so it needn't be nearer the real one than the gap without."], "caution": "Some of these results are doubtful; see the notes after them.", "values": {"net_doping_per_cm3": [1e+18, 1e+19, 1e+20, 1e+21], "seebeck_coefficient_microvolt_per_K": {"300 K": [626, 429, 242, 89], "600 K": [725, 527, 331, 147], "900 K": [767, 569, 371, 177]}, "seebeck_coefficient_with_scattering_by_density_of_states_microvolt_per_K": {"300 K": [529, 332, 151, 63], "600 K": [656, 458, 265, 107], "900 K": [716, 518, 322, 139]}, "seebeck_coefficient_by_axis_microvolt_per_K": {"a": {"300 K": [626, 429, 241, 84], "600 K": [736, 538, 342, 167], "900 K": [787, 589, 391, 201]}, "c": {"300 K": [626, 429, 243, 90], "600 K": [722, 524, 328, 142], "900 K": [761, 563, 365, 170]}}, "conductivity_over_relaxation_time_1e18_per_ohm_m_s": {"300 K": [0.015, 0.15, 1.4, 10], "600 K": [0.011, 0.11, 1.0, 9.0], "900 K": [0.0087, 0.087, 0.86, 7.7]}, "conductivity_over_relaxation_time_by_axis_1e18_per_ohm_m_s": {"a": {"300 K": [0.0047, 0.047, 0.44, 3.0], "600 K": [0.0034, 0.034, 0.34, 3.0], "900 K": [0.003, 0.03, 0.3, 2.8]}, "c": {"300 K": [0.036, 0.36, 3.3, 24], "600 K": [0.025, 0.25, 2.5, 21], "900 K": [0.02, 0.2, 2.0, 18]}}, "fermi_level_below_the_valence_band_top_eV": {"300 K": [-0.12, -0.06, 0.0, 0.1], "600 K": [-0.31, -0.19, -0.07, 0.07], "900 K": [-0.53, -0.35, -0.17, 0.04]}, "conductivity_mass_in_electron_masses": {"300 K": [1.9, 1.9, 2.0, 2.8], "600 K": [2.6, 2.6, 2.7, 3.1], "900 K": [3.2, 3.3, 3.3, 3.7]}, "seebeck_mass_in_electron_masses": {"300 K": [2.8, 2.8, 3.0, 3.1], "600 K": [3.0, 3.0, 3.0, 3.0], "900 K": [2.8, 2.8, 2.8, 2.6]}, "highest_power_factor_over_relaxation_time_1e10_W_per_m_K2_s": {"300 K": 10, "600 K": 20, "900 K": 24}, "doping_at_that_power_factor_per_cm3": {"300 K": 4e+20, "600 K": 7e+20, "900 K": 9e+20}, "seebeck_coefficient_at_that_power_factor_microvolt_per_K": {"300 K": 151, "600 K": 170, "900 K": 184}, "gap_of_these_bands_eV": 1.99}, "structure": {"cell": {"a": 7.803, "c": 6.087}, "sites": [["Bi", "2b", "1/3", "2/3", 0], ["Bi", "6c", 0.1435, 0.3413, 0.4979], ["O", "6c", 0.0807, 0.4922, 0.8005], ["O", "6c", 0.116, 0.867, 0.1173]], "relaxed_in": "r²SCAN", "starting_structure": "a calculated one from the Materials Project"}, "ground_state": {"method": "r²SCAN", "program": "dft", "energy_above_hull_meV_per_atom": 35, "magnetic_order": "none"}, "notes_on_the_results": {"notes": ["The bands have a gap of 1.99 eV, against a gap of 2.11 eV without spin–orbit coupling.", "Within 0.3 eV of their top, the valence bands have maxima at Γ (one valley), at a point near k = (0.33, 0.33, 0.1) (2 valleys, 0.05 eV lower), at a point near k = (0.33, 0.33, 0.13) (2 valleys, in one spin–orbit branch, 0.14 eV lower) and at a point near k = (0.33, 0.33, 0.12) (2 valleys, in one spin–orbit branch, 0.16 eV lower). Here k is in the reciprocal axes of the conventional cell. Valleys with a barrier of under 15 meV between them count as one. Where the coupling parts the spins, a valley that is named for a point may lie beside it.", "The remaining notes are on the crystal's structure and ground state.", "The crystal lies 35 meV per atom above another structure of this formula, a measured one (COD 1526458) in space group P2_1/c.", "Without spin–orbit coupling, a wide gap in r²SCAN of an oxide of Bi is typically within about 10% of the measured edge of absorption."], "on_the_method": {"known_error": "In our only tests with gaps over 1 eV in r²SCAN, on three oxides and TiCoSb, whose gaps reach 2.2 eV, it fell short of all 14 measured coefficients, typically by a third."}}, "run_times": {"this_property": ["r²SCAN+SOC single point with band energies, 3 runs (20 atoms, 36 k-points): from 36 s (bands at 15 k-points) to 81 s (bands at 65 k-points) on 16 vCPUs, summing to 2.8 min.", "BoltzTraP2, band interpolation and Boltzmann transport (20 atoms, 28 bands, 72 irreducible k-points): 6 s on 4 vCPUs (AMD EPYC).", "BoltzTraP2, band interpolation and search for valleys (20 atoms, 28 bands, 72 irreducible k-points): 2 s on 4 vCPUs (AMD EPYC).", "Together these used 45 vCPU-minutes."]}}